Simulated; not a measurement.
{"formula": "Fe6CoIr", "space_group": "Cmmm", "property": "magnetic ground state among collinear orders", "method": {"name": "r²SCAN", "program": "dft", "known_error": "On metals of V to Ni other than oxides and halides in our tests, it told rightly whether a magnet has a net moment or is an antiferromagnet in 82 of 96, made strong magnets' net moments 14% too large on average, and gave moments to 13 of 22 that have no magnetic order. Its competing phases and elements may have used any of our builds. Put on one zero, their energies agreed within 0.13 meV per atom in nine of ten, but about one magnetic run in fifty ended in another state."}, "notes": ["The moments are spins alone, and a site's is that within a sphere whose radius is about 0.4 of its atom's shortest bond.", "A label such as Fe1 counts that element's sites, in the structure's order.", "The values with spin–orbit coupling rest on a further run, with no atom moved and the spins started along c. All the others leave it out.", "Moments that are too large can reverse the polarisation's sign, as they do in iron.", "r²SCAN puts the magnetic metals Cr, Fe and Co too low in energy beside many of their compounds, so one that has been made can seem unstable, most of all where that element is among its competing phases.", "In our tests r²SCAN made most magnetic metals' net moments too large, a few by over half. A weak moment can be several times too large, and even a large one may not be real.", "The magnetic orders were compared without spin–orbit coupling, which is strong on Ir, and can change which is lowest."], "caution": "Some of these results are doubtful; see the notes after them.", "values": {"magnetic_order": "ferromagnetic", "kind_of_order_is_decided_in_this_method": true, "net_moment_μB_per_formula_unit": 19.33, "magnetisation_T": 2.32, "site_moments_μB": {"Fe1": 2.98, "Fe2": 2.99, "Fe3": 2.8, "Co": 1.97, "Ir": 0.77}, "spin_polarisation_at_fermi_level_percent": -16, "with_spin_orbit": {"sizes_of_spin_moments_μB": {"Fe": {"from": 2.82, "to": 3.0}, "Co": 1.98, "Ir": 0.76}, "net_spin_moment_μB_per_formula_unit": 19.42}, "without_it_on_the_same_k_points": {"sizes_of_spin_moments_μB": {"Fe": {"from": 2.83, "to": 3.01}, "Co": 1.98, "Ir": 0.79}, "net_spin_moment_μB_per_formula_unit": 19.49}, "list_of_orders": [{"order": "parallel spins", "energy_meV_per_magnetic_atom": 0}, {"order": "spins opposed in half of the Co–Fe2 pairs at 2.47 Å, none of the Fe2–Fe3 pairs at 2.49 Å and none of the Co–Fe1 pairs at 2.51 Å", "energy_meV_per_magnetic_atom": 201}, {"order": "spins opposed in half of the Co–Fe2 pairs at 2.47 Å, none of the Fe2–Fe3 pairs at 2.49 Å and all of the Co–Fe1 pairs at 2.51 Å (1.4 μB on Co)", "energy_meV_per_magnetic_atom": 291}, {"order": "spins opposed in all of the Co–Fe2 pairs at 2.47 Å, all of the Fe2–Fe3 pairs at 2.49 Å and none of the Co–Fe1 pairs at 2.51 Å", "energy_meV_per_magnetic_atom": 377}]}, "structure": {"cell": {"a": 5.774, "b": 8.211, "c": 4.094}, "sites": [["Fe", "4e", 0.25, 0.25, 0], ["Fe", "4h", 0.2388, 0, 0.5], ["Fe", "4j", 0, 0.2521, 0.5], ["Co", "2a", 0, 0, 0], ["Ir", "2b", 0.5, 0, 0]], "relaxed_in": "r²SCAN", "starting_structure": "a calculated one from the Alexandria database"}, "ground_state": {"method": "r²SCAN", "program": "dft", "energy_above_hull_meV_per_atom": 4}, "notes_on_the_results": {"notes": ["By their coarse meshes of k-points, the list's energies can be several meV off.", "The polarisation is averaged over about 0.1 eV, and is negative since it favours the minority spin.", "This is the lowest state found from 24 collinear starts. The list's distances and energies, per Fe or Co atom, are from rougher runs with fewer k-points, on the structure relaxed from parallel spins. With the two compared states relaxed and with the full k-points, the best other state lies 189 meV per Fe or Co atom higher. The list leaves out further states, from +306 up."]}}